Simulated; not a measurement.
{"series": "Scattering at CuAl(001), ending in Al that lies 0.22 Å above the next layer, of Al (cut 1), with adsorbed oxygen", "what_changes": "its amount", "about": "These values are gathered from the members' own records, and the series may have further members that aren't given here. A pair of members is compared in the methods that have both. The methods disagree on it if two put it in opposite orders, each by more than any stated margin, and it's otherwise too close to tell if one is within that margin. Signs are counted likewise. A percentage is null where the mean size is within the margin. Agreement between methods doesn't show that they're right.", "quantities": [{"quantity": "drift_lost", "methods_and_checks": ["Plane-wave PAW DFT in the DFT code gave the probabilities with which the face reflects each Bloch state at the Fermi level of a half-infinite crystal into each other one. Boltzmann's equation then gave what that costs a current along the face, with the crystal's own band velocities and one mean free path for all states. Nothing is fitted. Structures were relaxed in r²SCAN (with rVV10 under a sheet), in cells about 1 nm wide, but for steps and ordered layers. A learned potential first relaxed any defects and roughness, and annealed or melted any cover that was laid at random, which may have ordered. All methods share those structures. Faces and their endings were chosen by their geometry, and not by their energies. drift_lost is 0 for a face that keeps every electron's velocity along it, and 1 for a diffuse one, and it passes 1 where electrons are turned back. One minus it is the specularity that gives a thick film the same resistivity under Fuchs' boundary condition on this crystal's own Fermi surface. That isn't the one that the free-electron formula would fit, nor the share that keeps its wavevector. The added resistivity times the thickness is for one such face on a film that is much thicker than the mean free path, and doesn't depend on that path. Both are means over the current's directions in the face, unless one is named. A point defect's cross-section is the rise in drift_lost over the flat bare face's, times the area for each defect. The atoms are frozen. Left out are roughness on scales beyond the cell, any conduction by surface states or by a covering layer itself, collisions while an electron lingers at the face, and a thin film's own quantised bands. This method missed its lab check. The main method differed from 14 measured rises in resistivity of thin single-crystal films, of 6 elemental metals, by a factor of 1.8 on average (all too low), with a guessed roughness or cover and the other face diffuse. In the one magnet it was over fourfold too low. It differed from 12 measured effects of covering or roughening a face by a factor of 2.0 on average, and on differences between one metal's covers did hardly better than predicting none. Nearly all of those measurements are from one laboratory. No compound has a firm check. Earlier calculations of scattering at faces missed too. For adsorbates in eight small cells, a cutoff of 570 eV, a thicker slab and a denser self-consistent mesh each moved drift_lost by at most 1.5%, four times the summed k-points by at most 3% (but one bare face's by 7%), and a deeper and finer relaxation by at most 6%. Cells 1.5 times as wide moved it by at most 3% for four rough faces and by +13% for an oxidised one, and raised four lone adsorbates' cross-sections by 0 to 23%. A smearing of 0.2 eV can itself change a face's reflections. Quantum wave packets, in tight-binding models fitted to DFT, were run on wide unrelaxed films 4 to 10 nm thick, with a lifetime of 15 fs. Their rise over the bulk's resistivity was the following multiple of this model's for the same finite film: 1.07 to 1.4 for rough Cu(111) and Cu(100), 1.4 to 1.6 for rough Rh(111), 1.6 to 2.4 for rough Mo(100), 0.8 to 0.9 for flat Cu(111), 1.2 to 1.3 for flat Rh(111), and 1.6 to 1.9 for flat Mo(100). On flat Cu(100) they gave a rise of 2 to 4%, where this model gives under 0.5%."], "members": [{"member": "flat and bare", "note": "In this cell the flat bare face is reconstructed, with its outermost atoms 0.42 Å rms off the crystal's period. It may differ in another cell or when warm.", "r²SCAN": 0.568, "PBEsol": 0.559, "LAK": 0.572}, {"member": "one adsorbed O in the cell", "note": "It has one in each 146 Å². In this cell the flat bare face is reconstructed, with its outermost atoms 0.42 Å rms off the crystal's period. It may differ in another cell or when warm. Even the face's atoms over 4.8 Å from the defect moved by 0.28 Å rms, so its cross-section may include a change of the whole cell's reconstruction, and not be a lone defect's.", "r²SCAN": 0.824, "PBEsol": 0.815, "LAK": 0.827}, {"member": "about 8 O atoms on each nm², laid at random and annealed", "note": "In this cell the flat bare face is reconstructed, with its outermost atoms 0.42 Å rms off the crystal's period. It may differ in another cell or when warm. Its two samples' drift_lost differs by 0.07.", "r²SCAN": 0.821, "PBEsol": 0.818, "LAK": 0.817}, {"member": "about 16 O atoms on each nm², laid at random and annealed", "note": "In this cell the flat bare face is reconstructed, with its outermost atoms 0.42 Å rms off the crystal's period. It may differ in another cell or when warm.", "r²SCAN": 0.577, "PBEsol": 0.578, "LAK": 0.571}], "agreement": {"margin": 0.02, "all methods": {"on_each_member's_sign": {"agree": 4, "disagree": 0}, "on_each_pair's_order": {"agree": 4, "disagree": 0, "too_close_to_tell": 2}}, "PBEsol against r²SCAN": {"on_each_member's_sign": {"agree": 4, "disagree": 0}, "on_each_pair's_order": {"agree": 4, "disagree": 0, "too_close_to_tell": 2}, "mean_difference": -0.005, "mean_absolute_difference_as_percent_of_the_mean_size": 0.8, "mean_absolute_difference_in_changes_between_members_as_percent_of_their_mean_size": 3.6}, "LAK against r²SCAN": {"on_each_member's_sign": {"agree": 4, "disagree": 0}, "on_each_pair's_order": {"agree": 4, "disagree": 0, "too_close_to_tell": 2}, "mean_difference": -0.00075, "mean_absolute_difference_as_percent_of_the_mean_size": 0.6, "mean_absolute_difference_in_changes_between_members_as_percent_of_their_mean_size": 3.7}}}]}